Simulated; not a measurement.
{"formula": "CdTi(PO4)2", "space_group": "C2/m", "property": "band gap", "method": {"name": "HSE06, without phonons or spin–orbit coupling, but for the values that name the coupling", "program": "dft", "known_error": "In our tests on 25 oxides of early transition metals to which it gave 2 to 4 eV, HSE06 missed the measured gap, mostly an edge of absorption, by 0.4 eV on average, and was usually too wide."}, "notes": ["Coordinates of k are in the reciprocal axes of the conventional cell."], "structure": {"cell": {"a": 8.04, "b": 5.263, "c": 6.865, "beta": 91.92}, "sites": [["Cd", "2a", 0, 0, 0], ["Ti", "2c", 0, 0, 0.5], ["P", "4i", 0.3482, 0, 0.2696], ["O", "4i", 0.2264, 0, 0.4374], ["O", "4i", 0.2645, 0, 0.0708], ["O", "8j", 0.0396, 0.2599, 0.706]], "relaxed_in": "r²SCAN", "starting_structure": "a calculated one from the Alexandria database"}, "values": {"band_gap_eV": 3.9, "gap_type": "indirect, but nearly direct", "valence_top_at": "zone-boundary point k = (1, 0, 0)", "conduction_bottom_at": "Γ", "least_direct_gap_eV": 3.93, "least_direct_gap_at": "zone-boundary point k = (1, 0, 0)", "band_gap_with_spin_orbit_eV": 3.9}, "ground_state": {"method": "r²SCAN", "program": "dft", "energy_above_hull_meV_per_atom": 5, "band_gap_eV": 2.59, "magnetic_order": "none"}, "notes_on_the_results": {"notes": ["Spin–orbit coupling doesn't change the gap in r²SCAN on this structure, and so is taken not to change HSE06's."]}, "run_times": {"this_property": ["HSE06 single point with band energies (12 atoms, 75 k-points, bands at 5 k-points): 12 s on 16 vCPUs (AMD EPYC).", "r²SCAN+SOC single point with band energies (12 atoms, 60 k-points, with a search for the band edges over many further k-points): 18 s on 16 vCPUs (Intel Xeon).", "Together these used 8.0 vCPU-minutes.", "Of these, the runs added for a study of the band edges with spin–orbit coupling (methods run: r²SCAN+SOC) used 4.8 vCPU-minutes.", "A calculation may also rest on runs that weren't added for it."]}}